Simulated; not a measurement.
{"formula": "ZnAl10O16", "space_group": "R3m", "property": "orbital make-up of the electronic states", "method": {"name": "r²SCAN, with Löwdin's projections of the states", "program": "our DFT code", "known_error": "In our tests on 61 crystals, our DFT code and VASP agreed within 0.05 eV on a centre and 1 point on a share nine times in ten, but another choice of orbitals often changes a share by 10 to 60% of itself, and typically moves a centre by 0.1 eV, or by 0.3 for an early metal's d and 0.7 for a metal's p."}, "notes": ["Our DFT code projects the states on free atoms' orbitals, made orthogonal by Löwdin's method, and our own script averages over energy, so counts and shares are approximate.", "A shell's centre is the mean energy of the middle 80% of its filled states, over all its element's atoms, and its marks are the means around their 10% and 90% points. Its count includes its share of the bonds, so a formally empty shell has one too.", "What a shell has below the lowest energy that is counted, as in the 2s bands of N, O and F, is left out, so its count can be short.", "In our tests against measurement (in arXiv:1505.05245 and arXiv:2007.11150), r²SCAN put the d states of Zn and Cd 1.6 to 3.2 eV too high.", "Energies are from the valence-band top, and states are counted down to −12 eV, or −17 for Zn 3d. A shell may have gaps between its marks, so its centre is a mean and needn't be a level. Weight in a distant band can pull a mark far out, and the centre too.", "The shares of the highest filled and the lowest empty state are means over any states that are degenerate with them. Those within 0.3 eV can differ, since a flatter band nearby can outweigh that state.", "The remaining notes are on the crystal's structure and ground state.", "The gap in r²SCAN is typically 20 to 30% too narrow, by our tests."], "caution": "Some of these results are doubtful; see the notes after them.", "values": {"filled_shells": {"Zn 3d": {"electrons_per_atom": 9.9, "centre_eV": -3.81, "lower_mark_eV": -5.4, "upper_mark_eV": -1.4}, "Al 3p": {"electrons_per_atom": 0.7, "centre_eV": -4.0, "lower_mark_eV": -6.0, "upper_mark_eV": -1.9}, "O 2p": {"electrons_per_atom": 5.2, "centre_eV": -2.9, "lower_mark_eV": -5.8, "upper_mark_eV": -0.6}}, "shares_within_0.3_eV_of_the_valence_band_top_percent": {"O 2p": 93, "Zn 3d": 4, "Al 3p": 1, "the rest": 2}, "shares_within_0.3_eV_of_the_conduction_band_bottom_percent": {"Al 3p": 5, "O 2p": 5, "the rest": 90}, "shares_of_the_highest_filled_state_percent": {"O 2p": 98, "Zn 3d": 1, "the rest": 1}, "shares_of_the_lowest_empty_state_percent": {"O 2p": 2, "Al 3p": 1, "the rest": 96}}, "structure": {"cell": {"a": 5.656, "c": 27.116}, "sites": [["Zn", "3a", 0, 0, 0.0002], ["Al", "3a", 0, 0, 0.1185], ["Al", "3a", 0, 0, 0.3118], ["Al", "3a", 0, 0, 0.5001], ["Al", "3a", 0, 0, 0.6213], ["Al", "9b", 0.1615, 0.8385, 0.8895], ["Al", "9b", 0.1686, 0.8314, 0.3968], ["O", "3a", 0, 0, 0.1874], ["O", "3a", 0, 0, 0.4344], ["O", "3a", 0, 0, 0.6878], ["O", "3a", 0, 0, 0.9273], ["O", "9b", 0.1542, 0.8458, 0.2676], ["O", "9b", 0.165, 0.835, 0.7629], ["O", "9b", 0.166, 0.834, 0.5237], ["O", "9b", 0.1875, 0.8125, 0.0217]], "relaxed_in": "r²SCAN", "starting_structure": "a calculated one from the Materials Project"}, "ground_state": {"method": "r²SCAN", "program": "our DFT code", "energy_above_hull_meV_per_atom": 29, "magnetic_order": "none"}, "notes_on_the_results": {"notes": ["The rest of the states lies in shells that aren't named, such as most elements' outer s, or in no orbital, as between the atoms. At the conduction-band bottom it is so large that the named shells are a poor description. Most metals' empty p shells aren't projected on, so their neighbours' counts and shares take in part of that weight."]}, "run_times": {"this_property": ["Our DFT code, r²SCAN single point with density of states (27 atoms, 5×5×5 k-mesh, 12×12×12 k-mesh for the density of states): 48 s on 16 vCPUs (AMD EPYC)."]}}